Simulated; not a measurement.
{"subject": "A step of wet etching: the Si–Si bond of SiH₃–SiH₃, attacked in water by H₂O₂, as an oxidant, with 6 further water molecules", "context": "The cluster is a free molecule that stands for one site of silicon, with no lattice to hold it. The etchant is met in peroxide baths. Clusters and etchants are crossed systematically, so this needn't be a workable etch, and one step's rate isn't a film's etch rate.", "cluster_smiles": "[SiH3:1][SiH3:2]", "etchant_smiles": "[OH:3][OH:4]", "numbered_atoms": "1 is the centre, 2 leaves it, and 3 or an atom like it attacks, and parts from 4. Protons on N, O, S and halogens are free to move, so the names are of the starting forms.", "total_charge": 0, "method": {"search": "A learned potential (OrbMol-v2), with a correction for the solvent that we fitted to DFT, searched at random for the complexes, intermediates and saddles, with protons passing directly or by way of the other molecules. It kept only paths on which the named etchant breaks the named bond, though a water may bind the centre too, and which leave the cluster's other bonds whole. So an attack by another of the molecules, on another bond or on a capping group may be faster. Most of that search ran on a quicker network that we taught to copy the potential, which then refined the lowest. All structures are closed shells, so no path by way of radicals, or of the solid's own electrons and holes, was searched.", "structures_and_vibrations": "B3LYP-D4 in PySCF, in a C-PCM continuum of water with SMD's radii (but at least 2 Å for metals), then converged the lowest candidates, followed each saddle downhill to both its ends by relaxations in short steps, and gave the vibrations, by differences of its forces. Its basis is def2-SVP on H to F, and def2-TZVP on heavier atoms without the main groups' f functions, with diffuse functions on N, chalcogens and halogens. Every structure, vibration and energy here is from DFT or beyond. ", "energies": "Final energies are single points by PySCF, in the def2-TZVPD basis with density fitting, in SMD's continuum of water at 25 °C, with SMD18's radii for Br and I and at least 2 Å for each metal. Elements past Kr have def2's scalar-relativistic core potentials, and there is no other relativity, no spin–orbit coupling and no counterpoise correction. The second continuum is C-PCM, with 1.2 times the van der Waals radii (1.32 Å for H, and at least 2.4 Å for metals) and no surface tensions. The values in a vacuum are on the same structures. There most ions with two or more negative charges don't bind their last electrons, which only the basis holds in. CCSD(T) is a composite estimate of its basis limit in a vacuum, with ωB97M-V's solvation energy added: Hartree–Fock in quadruple zeta, MP2's correlation extrapolated from triple and quadruple zeta (both by PySCF), and Psi4's DLPNO-CCSD(T) less its local MP2 in triple zeta, with its normal cut-offs, but for a tight one on pairs and looser ones on triples. The bases are jun-cc-pV(n+d)Z for H, B to F and Al to Cl, cc-pwCVnZ for the d block, and aug-cc-pwCVnZ less its highest diffuse shell for the heavier p block, with core potentials from Cu on. The d block's outer cores and the heavier p block's d shells are correlated, and other cores are frozen. On 14 small reactions of ours, the local approximation was 0.014 eV (0.6% of their mean size) from canonical CCSD(T) on average, and at most 0.04 eV (3%), and bound every complex a little too weakly.", "charges_and_bond_orders": "Charges, Wiberg's bond orders (both in intrinsic atomic orbitals) and frontier levels are ωB97M-V's in SMD. Atoms are numbered by their lines in that point's own structure, and angles are in degrees.", "free_energies": "A free energy adds to each method's energy the zero-point and thermal terms of a rigid rotor and harmonic oscillator, with Grimme's free-rotor entropy for soft modes, at 1 mol/L. Each state is the lowest arrangement that was found for it, with no symmetry number or entropy of conformers, so values are for one bond. Changes of conformer and of hydrogen bonds, the moves of protons away from an intermediate's centre or within the reactants' and products' complexes, and a metal's uptake of water are all taken to be fast.", "barriers_and_rates": "The barrier is the largest rise in free energy along the path, from the separate reactants, their complex, or any intermediate that is reached before that rise's top. B3LYP-D4, with estimated thermal terms, judges which minima off the path are so reached. But where such a minimum seemed deep enough to raise the barrier, and its way in lay within about 30 kJ/mol of that top, ωB97M-V at 25 °C settles it for all methods. Every method's barrier is along the path that is lowest by ωB97M-V, which needn't be its own lowest. Rates are Eyring's, with no tunnelling or recrossing. The continuum is that of pure water at 25 °C at every temperature, which is a rough stand-in for a hot or concentrated bath, and its own entropy is counted in the energy. Bringing molecules together costs a gas's entropy here, so a barrier from the separate reactants probably grows too fast with temperature, by roughly 15 kJ/mol in 100 K, and these rates give no reliable activation energy."}, "known_errors": "These calculations missed their check against measurements, in every method. On 31 measured rates of molecules in water, ωB97M-V's barriers are 13 kJ/mol (17%) off on average, which is over a hundredfold in rate. It orders 49 of 53 clearly different pairs of molecules' rates rightly, but its differences are about as far off as the measured ones are large. Against 19 etch rates of Si, Ge and their compounds, each taken as one site's barrier, it's 27 kJ/mol (30%) off, and orders only 16 of 21 clear pairs rightly, so it doesn't predict selectivities. Its 22 activation energies are 30 kJ/mol (51%) too low on average. No molecule tested an oxidation, fluoride's attack on Si, or any bond of Si or Ge but Si–O, and nothing tested HfO₂, ZrO₂, a low-k film or any III–V compound but AlN. For Si–Si and Si–H bonds, ωB97M-V's barriers are 4 kJ/mol (5%) off on average against five etch rates of silicon, in baths with no oxidant. In our oxidations by peroxides, ωB97M-V is on average 14 kJ/mol (about 12% of the barrier) above CCSD(T) at 100 highest saddles whose O–O is over 1.7 Å, by up to 49, but on average level with it at 292 shorter ones. So a barrier with a long O–O is probably too high, and its choice between two mechanisms with unlike O–O lengths is unreliable. The products' complex is the lowest oxidised form that was found, which may lie further steps beyond the last saddle. In our own tests, three new searches in place of the one, with an earlier and less thorough way of following them up, moved 102 barriers by 4 kJ/mol (6%) on average, 13 of them by over 10, and by at most 26. Converging and vibrating the structures again in a triple-zeta basis on every atom moved 21 smaller cases' barriers by 1.2 kJ/mol (1.4%) on average, and by at most 4. The forces leave out the grid's response. Adding it, on a finer grid, moved 34 structures' free energies by 0.3 kJ/mol on average (0.4% of a typical barrier), and by at most 3.", "separate_reactants": {"about": "The zero of every level is the cluster alone at 1 mol/L, and the etchant together with its waters at 1 mol/L, each in the continuum.", "cluster": {"centre": "Si1", "centre's_charge": 0.39, "centre's_neighbours": [{"atoms": "Si1–Si2", "group": "SiH₃, which leaves", "length_ang": 2.348, "bond_order": 1.01, "charge": 0.39}, {"atoms": "Si1–H3", "group": "H", "length_ang": 1.487, "bond_order": 0.96, "charge": -0.13, "angle_from_the_leaving_atom": 110}, {"atoms": "Si1–H4", "group": "H", "length_ang": 1.487, "bond_order": 0.96, "charge": -0.13, "angle_from_the_leaving_atom": 110}, {"atoms": "Si1–H5", "group": "H", "length_ang": 1.487, "bond_order": 0.96, "charge": -0.13, "angle_from_the_leaving_atom": 110}], "highest_filled_eV": -10.248, "lowest_empty_eV": 1.155}, "etchant_with_its_waters": {"molecules": "H₂O₂ + 6 H₂O", "highest_filled_eV": -10.468}}, "mechanism": "oxidation in several steps", "lowest_path_found": [{"point": "the reactants' complex", "molecules": "Si₂H₆ + H₂O₂ + 6 H₂O", "free_energy_at_25_C_kJ_per_mol": {"ωB97M-V": 28.0, "PBE0-D3(BJ)": 30.5, "r²SCAN-D4": 27.0, "LC-ωPBE-D3(BJ)": 32.3, "ωB97M-V in C-PCM": 35.5}, "energy_without_thermal_terms_by_ωB97M-V_kJ_per_mol": -19.2, "centre": "Si1", "centre's_charge": 0.39, "centre's_neighbours": [{"atoms": "Si1–Si2", "group": "SiH₃, which leaves", "length_ang": 2.347, "bond_order": 1.01, "charge": 0.38}, {"atoms": "Si1–H11", "group": "H", "length_ang": 1.483, "bond_order": 0.96, "charge": -0.13, "angle_from_the_leaving_atom": 111}, {"atoms": "Si1–H12", "group": "H", "length_ang": 1.487, "bond_order": 0.96, "charge": -0.13, "angle_from_the_leaving_atom": 110}, {"atoms": "Si1–H13", "group": "H", "length_ang": 1.488, "bond_order": 0.96, "charge": -0.13, "angle_from_the_leaving_atom": 110}]}, {"point": "saddle 1", "what": "Between the two ends of its descents, Si1–O4 forms, H24 moves from O4 to O7 and H27 moves from O7 to O9.", "unstable_mode_per_cm": "78i", "that_mode_mostly_changes": ["Si1–O4"], "free_energy_at_25_C_kJ_per_mol": {"ωB97M-V": 102.3, "PBE0-D3(BJ)": 97.0, "r²SCAN-D4": 86.7, "LC-ωPBE-D3(BJ)": 103.3, "ωB97M-V in C-PCM": 109.6}, "energy_without_thermal_terms_by_ωB97M-V_kJ_per_mol": 55.2, "centre": "Si1", "centre's_charge": 0.45, "centre's_neighbours": [{"atoms": "Si1–Si2", "group": "SiH₃, which leaves", "length_ang": 2.347, "bond_order": 0.99, "charge": 0.36}, {"atoms": "Si1–O4", "group": "O(O)", "length_ang": 2.331, "bond_order": 0.15, "charge": -0.52, "hydrogen_bonds_accepted": 2, "angle_from_the_leaving_atom": 81}, {"atoms": "Si1–H11", "group": "H", "length_ang": 1.484, "bond_order": 0.95, "charge": -0.15, "angle_from_the_leaving_atom": 118}, {"atoms": "Si1–H12", "group": "H", "length_ang": 1.525, "bond_order": 0.86, "charge": -0.22, "angle_from_the_leaving_atom": 98}, {"atoms": "Si1–H13", "group": "H", "length_ang": 1.484, "bond_order": 0.94, "charge": -0.15, "angle_from_the_leaving_atom": 118}], "other_changing_bonds": [{"atoms": "O4–H24", "length_ang": 1.524, "bond_order": 0.2}, {"atoms": "O7–H24", "length_ang": 1.033, "bond_order": 0.65}, {"atoms": "O7–H27", "length_ang": 1.438, "bond_order": 0.25}, {"atoms": "O9–H27", "length_ang": 1.062, "bond_order": 0.59}]}, {"point": "intermediate 1", "what": "an adduct", "molecules": "Si₂H₇O₂⁻ + H₃O⁺ + 5 H₂O", "free_energy_at_25_C_kJ_per_mol": {"ωB97M-V": 91.2, "PBE0-D3(BJ)": 86.6, "r²SCAN-D4": 76.2, "LC-ωPBE-D3(BJ)": 94.4, "ωB97M-V in C-PCM": 98.8}, "energy_without_thermal_terms_by_ωB97M-V_kJ_per_mol": 42.0, "centre": "Si1", "centre's_charge": 0.5, "centre's_neighbours": [{"atoms": "Si1–Si2", "group": "SiH₃, which leaves", "length_ang": 2.363, "bond_order": 0.95, "charge": 0.33}, {"atoms": "Si1–O4", "group": "O(O)", "length_ang": 2.025, "bond_order": 0.28, "charge": -0.52, "hydrogen_bonds_accepted": 2, "angle_from_the_leaving_atom": 85}, {"atoms": "Si1–H11", "group": "H", "length_ang": 1.551, "bond_order": 0.8, "charge": -0.26, "angle_from_the_leaving_atom": 91}, {"atoms": "Si1–H12", "group": "H", "length_ang": 1.492, "bond_order": 0.92, "charge": -0.17, "angle_from_the_leaving_atom": 120}, {"atoms": "Si1–H13", "group": "H", "length_ang": 1.495, "bond_order": 0.92, "charge": -0.18, "angle_from_the_leaving_atom": 122}], "imaginary_modes_counted_as_real_per_cm": ["17i"]}, {"point": "saddle 2", "what": "Between the two ends of its descents, Si2–O4 forms, Si1–Si2 breaks, O3–O4 breaks, H29 moves from O10 to O3 and H30 moves from O9 to O10.", "unstable_mode_per_cm": "564i", "that_mode_mostly_changes": ["O3–O4", "Si2–O4"], "free_energy_at_25_C_kJ_per_mol": {"ωB97M-V": 129.3, "PBE0-D3(BJ)": 111.9, "r²SCAN-D4": 73.7, "LC-ωPBE-D3(BJ)": 152.8, "ωB97M-V in C-PCM": 137.8}, "energy_without_thermal_terms_by_ωB97M-V_kJ_per_mol": 83.0, "centre": "Si1", "centre's_charge": 0.67, "centre's_neighbours": [{"atoms": "Si1–Si2", "group": "SiH₃, which leaves", "length_ang": 2.467, "bond_order": 0.69, "charge": 0.32}, {"atoms": "Si1–O4", "group": "O(O)", "length_ang": 1.788, "bond_order": 0.48, "charge": -0.58, "hydrogen_bonds_accepted": 2, "angle_from_the_leaving_atom": 73}, {"atoms": "Si1–H11", "group": "H", "length_ang": 1.544, "bond_order": 0.78, "charge": -0.24, "angle_from_the_leaving_atom": 82}, {"atoms": "Si1–H12", "group": "H", "length_ang": 1.494, "bond_order": 0.91, "charge": -0.19, "angle_from_the_leaving_atom": 123}, {"atoms": "Si1–H13", "group": "H", "length_ang": 1.496, "bond_order": 0.91, "charge": -0.19, "angle_from_the_leaving_atom": 125}], "other_changing_bonds": [{"atoms": "Si2–O4", "length_ang": 2.577, "bond_order": 0.19}, {"atoms": "O3–O4", "length_ang": 1.68, "bond_order": 0.74}, {"atoms": "O9–H30", "length_ang": 1.05, "bond_order": 0.61}, {"atoms": "O10–H30", "length_ang": 1.474, "bond_order": 0.23}]}, {"point": "the products' complex", "molecules": "Si₂H₆O + 7 H₂O", "free_energy_at_25_C_kJ_per_mol": {"ωB97M-V": -474.1, "PBE0-D3(BJ)": -446.0, "r²SCAN-D4": -459.8, "LC-ωPBE-D3(BJ)": -461.1, "ωB97M-V in C-PCM": -473.2}, "energy_without_thermal_terms_by_ωB97M-V_kJ_per_mol": -524.5, "centre": "Si1", "centre's_charge": 1.02, "centre's_neighbours": [{"atoms": "Si1–Si2", "group": "SiH₃(O), which leaves", "length_ang": 3.115, "bond_order": 0, "charge": 1.02}, {"atoms": "Si1–O4", "group": "O(Si)", "length_ang": 1.66, "bond_order": 0.71, "charge": -1.01, "hydrogen_bonds_accepted": 1}, {"atoms": "Si1–H11", "group": "H", "length_ang": 1.477, "bond_order": 0.93, "charge": -0.16}, {"atoms": "Si1–H12", "group": "H", "length_ang": 1.481, "bond_order": 0.92, "charge": -0.17}, {"atoms": "Si1–H13", "group": "H", "length_ang": 1.483, "bond_order": 0.91, "charge": -0.17}]}], "barrier": {"at_25_C_kJ_per_mol": {"ωB97M-V": 129.3, "PBE0-D3(BJ)": 111.9, "r²SCAN-D4": 86.7, "LC-ωPBE-D3(BJ)": 152.8, "ωB97M-V in C-PCM": 137.8}, "range_over_the_methods_kJ_per_mol": 66.1, "that_range_as_percent_of_ωB97M-V's_barrier": 51, "by_ωB97M-V_it_runs": "from the separate reactants to saddle 2", "its_parts_by_ωB97M-V_kJ_per_mol": {"energy_in_a_vacuum": 107.6, "the_continuum": -24.6, "zero_point_energy": -1.5, "thermal_enthalpy": -0.6, "minus_T_times_entropy": 48.5}, "the_same_rise_by_the_structures'_B3LYP-D4_kJ_per_mol": 119.3}, "rates": [{"celsius": 25, "barrier_by_ωB97M-V_kJ_per_mol": 129.3, "log10_of_the_rate_per_second_with_1_mol_per_L_of_etchant": {"ωB97M-V": -9.9, "PBE0-D3(BJ)": -6.8, "r²SCAN-D4": -2.4, "LC-ωPBE-D3(BJ)": -14.0, "ωB97M-V in C-PCM": -11.3}, "log10_of_the_dilute_rate_constant_from_the_separate_reactants_by_ωB97M-V_L_per_mol_s": -9.9}, {"celsius": 80, "barrier_by_ωB97M-V_kJ_per_mol": 138.7, "log10_of_the_rate_per_second_with_1_mol_per_L_of_etchant": {"ωB97M-V": -7.6, "PBE0-D3(BJ)": -5.1, "r²SCAN-D4": -1.4, "LC-ωPBE-D3(BJ)": -11.1, "ωB97M-V in C-PCM": -8.9}}], "another_path": {"mechanism": "oxidation in one step", "points": ["the reactants' complex", {"point": "saddle 3", "what": "Between the two ends of its descents, Si1–O4 forms, Si2–O4 forms, Si1–Si2 breaks, O3–O4 breaks, H23 moves from O7 to O3 and H25 moves from O9 to O7.", "unstable_mode_per_cm": "563i", "that_mode_mostly_changes": ["O3–O4", "Si1–O4"], "free_energy_at_25_C_kJ_per_mol": {"ωB97M-V": 132.1, "PBE0-D3(BJ)": 112.9, "r²SCAN-D4": 75.2, "LC-ωPBE-D3(BJ)": 154.6, "ωB97M-V in C-PCM": 140.1}, "energy_without_thermal_terms_by_ωB97M-V_kJ_per_mol": 82.9, "centre": "Si1", "centre's_charge": 0.32, "centre's_neighbours": [{"atoms": "Si1–Si2", "group": "SiH₃(O), which leaves", "length_ang": 2.469, "bond_order": 0.7, "charge": 0.66}, {"atoms": "Si1–O4", "group": "O(O)(Si)", "length_ang": 2.58, "bond_order": 0.19, "charge": -0.57, "hydrogen_bonds_accepted": 2, "angle_from_the_leaving_atom": 42}, {"atoms": "Si1–H11", "group": "H", "length_ang": 1.492, "bond_order": 0.95, "charge": -0.14, "angle_from_the_leaving_atom": 104}, {"atoms": "Si1–H12", "group": "H", "length_ang": 1.493, "bond_order": 0.95, "charge": -0.14, "angle_from_the_leaving_atom": 103}, {"atoms": "Si1–H13", "group": "H", "length_ang": 1.488, "bond_order": 0.94, "charge": -0.15, "angle_from_the_leaving_atom": 127}], "other_changing_bonds": [{"atoms": "O3–O4", "length_ang": 1.682, "bond_order": 0.74}, {"atoms": "O7–H25", "length_ang": 1.459, "bond_order": 0.23}, {"atoms": "O9–H25", "length_ang": 1.056, "bond_order": 0.6}]}, "the products' complex"], "barrier_at_25_C_kJ_per_mol": {"ωB97M-V": 132.1, "PBE0-D3(BJ)": 112.9, "r²SCAN-D4": 75.2, "LC-ωPBE-D3(BJ)": 154.6, "ωB97M-V in C-PCM": 140.1}}, "a_third_path": {"mechanism": "oxidation in several steps", "points": ["the reactants' complex", {"point": "saddle 4", "what": "Between the two ends of its descents, Si2–O4 forms.", "unstable_mode_per_cm": "67i", "that_mode_mostly_changes": ["Si2–O4"], "free_energy_at_25_C_kJ_per_mol": {"ωB97M-V": 100.2, "PBE0-D3(BJ)": 94.1, "r²SCAN-D4": 83.1, "LC-ωPBE-D3(BJ)": 100.3, "ωB97M-V in C-PCM": 108.7}, "energy_without_thermal_terms_by_ωB97M-V_kJ_per_mol": 50.3, "centre": "Si1", "centre's_charge": 0.36, "centre's_neighbours": [{"atoms": "Si1–Si2", "group": "SiH₃(O), which leaves", "length_ang": 2.348, "bond_order": 0.99, "charge": 0.44}, {"atoms": "Si1–H11", "group": "H", "length_ang": 1.486, "bond_order": 0.95, "charge": -0.14, "angle_from_the_leaving_atom": 116}, {"atoms": "Si1–H12", "group": "H", "length_ang": 1.491, "bond_order": 0.96, "charge": -0.14, "angle_from_the_leaving_atom": 109}, {"atoms": "Si1–H13", "group": "H", "length_ang": 1.491, "bond_order": 0.96, "charge": -0.14, "angle_from_the_leaving_atom": 109}], "other_changing_bonds": [{"atoms": "Si2–O4", "length_ang": 2.349, "bond_order": 0.15}]}, {"point": "intermediate 2", "what": "an intermediate with the bond whole", "molecules": "Si₂H₇O₂⁻ + H₃O⁺ + 5 H₂O", "free_energy_at_25_C_kJ_per_mol": {"ωB97M-V": 92.7, "PBE0-D3(BJ)": 85.9, "r²SCAN-D4": 76.4, "LC-ωPBE-D3(BJ)": 93.7, "ωB97M-V in C-PCM": 98.5}, "energy_without_thermal_terms_by_ωB97M-V_kJ_per_mol": 42.4, "centre": "Si1", "centre's_charge": 0.34, "centre's_neighbours": [{"atoms": "Si1–Si2", "group": "SiH₃(O), which leaves", "length_ang": 2.355, "bond_order": 0.97, "charge": 0.47}, {"atoms": "Si1–H11", "group": "H", "length_ang": 1.492, "bond_order": 0.96, "charge": -0.14, "angle_from_the_leaving_atom": 109}, {"atoms": "Si1–H12", "group": "H", "length_ang": 1.492, "bond_order": 0.96, "charge": -0.14, "angle_from_the_leaving_atom": 109}, {"atoms": "Si1–H13", "group": "H", "length_ang": 1.488, "bond_order": 0.95, "charge": -0.15, "angle_from_the_leaving_atom": 117}]}, {"point": "saddle 5", "what": "Between the two ends of its descents, Si1–O4 forms, Si1–Si2 breaks, O3–O4 breaks, H23 moves from O7 to O3 and H25 moves from O9 to O7.", "unstable_mode_per_cm": "566i", "that_mode_mostly_changes": ["O3–O4", "Si1–O4"], "free_energy_at_25_C_kJ_per_mol": {"ωB97M-V": 132.7, "PBE0-D3(BJ)": 113.6, "r²SCAN-D4": 75.7, "LC-ωPBE-D3(BJ)": 155.5, "ωB97M-V in C-PCM": 141.2}, "energy_without_thermal_terms_by_ωB97M-V_kJ_per_mol": 82.7, "centre": "Si1", "centre's_charge": 0.32, "centre's_neighbours": [{"atoms": "Si1–Si2", "group": "SiH₃(O), which leaves", "length_ang": 2.469, "bond_order": 0.69, "charge": 0.66}, {"atoms": "Si1–O4", "group": "O(O)(Si)", "length_ang": 2.581, "bond_order": 0.19, "charge": -0.57, "hydrogen_bonds_accepted": 2, "angle_from_the_leaving_atom": 41}, {"atoms": "Si1–H11", "group": "H", "length_ang": 1.493, "bond_order": 0.95, "charge": -0.14, "angle_from_the_leaving_atom": 103}, {"atoms": "Si1–H12", "group": "H", "length_ang": 1.493, "bond_order": 0.95, "charge": -0.14, "angle_from_the_leaving_atom": 103}, {"atoms": "Si1–H13", "group": "H", "length_ang": 1.488, "bond_order": 0.94, "charge": -0.15, "angle_from_the_leaving_atom": 128}], "other_changing_bonds": [{"atoms": "O3–O4", "length_ang": 1.684, "bond_order": 0.74}, {"atoms": "O7–H25", "length_ang": 1.456, "bond_order": 0.24}, {"atoms": "O9–H25", "length_ang": 1.057, "bond_order": 0.6}]}, "the products' complex"], "barrier_at_25_C_kJ_per_mol": {"ωB97M-V": 132.7, "PBE0-D3(BJ)": 113.6, "r²SCAN-D4": 83.1, "LC-ωPBE-D3(BJ)": 155.5, "ωB97M-V in C-PCM": 141.2}}, "net_reaction": {"about": "That bond's reaction with the neutral reagent, between separate molecules in the continuum with no explicit water, each at 1 mol/L but for water, which is pure. The path's own products may differ from these, as by taking up water. Against eight measured equilibria, ωB97M-V's net reactions are 28 kJ/mol (109%) too favourable for the four in which HF replaces a borate's OH, and 6 (47%) off on average for the rest.", "smiles": "OO + [SiH3][SiH3] >> O + [SiH3]O[SiH3]", "free_energy_at_25_C_kJ_per_mol": {"ωB97M-V": -502.7, "PBE0-D3(BJ)": -475.6, "r²SCAN-D4": -489.2, "LC-ωPBE-D3(BJ)": -490.9, "CCSD(T)": -512.1, "ωB97M-V in C-PCM": -504.9}, "energy_without_thermal_terms_by_ωB97M-V_kJ_per_mol": -517.6}, "starts_in_the_search": 8158, "series": ["Si–SiH₃, with H or SiH₃ on the centre, in which what changes is the number of SiH₃ groups on the centre", "Si–SiH₃, with H or OH on the centre, in which what changes is the number of OH groups on the centre", "Si–SiH₃, with H or F on the centre, in which what changes is the number of F groups on the centre", "MH₃–M′H₃, in which what changes is the elements M and M′", "Si–SiH₃, with H or NH₂ on the centre, in which what changes is the number of NH₂ groups on the centre", "SiH₃–SiH₃ with each etchant"], "structures_ang": {"the separate cluster": ["Si 0.959 0.636 -0.232", "Si -0.959 -0.636 0.233", "H 0.786 1.385 -1.506", "H 1.211 1.614 0.860", "H 2.148 -0.247 -0.360", "H -1.225 -1.594 -0.873", "H -0.777 -1.407 1.492", "H -2.143 0.249 0.387"], "the reactants' complex": ["Si -2.488 -0.576 2.707", "Si -1.709 -2.646 1.921", "O 0.277 2.779 -0.698", "O -0.550 1.987 0.181", "O 2.707 1.719 -0.271", "O 2.338 0.020 -2.430", "O -1.286 -0.174 -1.290", "O 0.943 -1.526 -0.557", "O 0.064 1.364 -3.187", "O 1.193 0.264 1.595", "H -2.092 0.529 1.800", "H -1.936 -0.301 4.061", "H -3.972 -0.597 2.803", "H -0.231 -2.731 2.024", "H -2.300 -3.742 2.735", "H -2.105 -2.850 0.503", "H 1.200 2.427 -0.518", "H 1.526 -1.095 -1.220", "H 2.726 1.102 -1.038", "H 2.452 1.159 0.490", "H 1.571 0.487 -2.850", "H 2.942 -0.223 -3.148", "H -0.553 -0.788 -1.016", "H -0.875 1.243 -0.400", "H -2.117 -0.626 -1.082", "H 1.093 -1.021 0.271", "H 0.150 2.039 -2.481", "H -0.558 0.727 -2.776", "H 1.096 0.152 2.553", "H 0.496 0.897 1.318"], "saddle 1": ["Si -1.644 2.288 -1.496", "Si -3.493 0.987 -0.864", "O 0.888 1.016 -0.194", "O -0.534 0.691 -0.211", "O 2.192 -0.479 -2.048", "O 1.300 -0.097 2.392", "O -0.560 -1.850 -0.471", "O -1.231 0.795 2.326", "O 1.277 -2.379 1.136", "O 3.283 -2.366 -0.469", "H -0.728 1.749 -2.532", "H -2.396 3.332 -2.314", "H -1.013 3.161 -0.475", "H -3.190 -0.300 -0.187", "H -4.313 0.673 -2.070", "H -4.365 1.779 0.051", "H 1.709 0.098 -1.399", "H 1.181 0.703 0.691", "H 2.983 -1.649 -1.093", "H 2.789 0.117 -2.524", "H 0.386 0.234 2.601", "H 1.868 0.119 3.147", "H -1.429 -2.158 -0.172", "H -0.591 -0.819 -0.404", "H -1.037 0.824 1.337", "H -1.353 1.719 2.591", "H 0.468 -2.209 0.468", "H 1.331 -1.542 1.703", "H 2.120 -2.398 0.550", "H 4.103 -2.038 -0.068"], "intermediate 1": ["Si -2.043 1.801 -1.479", "Si -3.245 0.398 -0.006", "O 0.755 1.042 -1.680", "O -0.461 0.636 -0.985", "O 2.993 1.134 1.817", "O 0.226 -1.733 2.360", "O -0.615 -1.954 -1.484", "O 0.179 0.849 1.657", "O 1.292 -2.452 0.139", "O 2.735 -0.442 -0.457", "H -3.324 2.610 -1.809", "H -1.257 2.955 -0.952", "H -1.754 1.396 -2.889", "H -4.318 -0.299 -0.775", "H -3.941 1.255 0.999", "H -2.510 -0.650 0.755", "H 3.387 0.754 2.618", "H 0.578 0.791 -2.606", "H 2.918 0.086 0.354", "H 3.432 1.992 1.701", "H -0.680 -2.065 2.458", "H 0.136 -0.756 2.160", "H -0.397 -2.099 -2.417", "H -0.606 -0.957 -1.351", "H -0.025 0.799 0.687", "H 1.137 1.049 1.712", "H 0.531 -2.347 -0.550", "H 0.864 -2.232 1.050", "H 2.076 0.098 -0.957", "H 1.934 -1.661 -0.069"], "saddle 2": ["Si -1.964 1.852 -1.515", "Si -2.965 0.226 0.046", "O 0.845 1.012 -1.682", "O -0.671 0.720 -1.019", "O 2.995 1.131 1.818", "O 0.094 -1.647 2.362", "O -0.637 -1.951 -1.599", "O 0.186 0.944 1.644", "O 1.174 -2.440 0.172", "O 2.671 -0.500 -0.413", "H -3.411 2.387 -1.549", "H -1.302 3.108 -1.051", "H -1.807 1.644 -2.988", "H -4.078 -0.377 -0.745", "H -3.588 1.096 1.087", "H -2.293 -0.891 0.764", "H 3.354 0.769 2.644", "H 0.681 0.671 -2.579", "H 2.884 0.030 0.389", "H 3.470 1.965 1.678", "H -0.836 -1.919 2.411", "H 0.070 -0.669 2.159", "H -0.322 -2.078 -2.508", "H -0.692 -0.969 -1.471", "H -0.052 0.904 0.690", "H 1.152 1.108 1.674", "H 0.453 -2.334 -0.546", "H 0.726 -2.189 1.064", "H 2.011 0.060 -0.910", "H 1.852 -1.663 -0.031"], "the products' complex": ["Si -0.141 -1.851 -2.962", "Si -2.377 0.142 -2.109", "O -0.278 1.989 0.307", "O -1.259 -1.078 -2.009", "O 1.622 -1.494 1.013", "O -1.070 -2.080 0.701", "O 1.778 2.660 2.024", "O -1.404 0.310 2.101", "O 1.174 0.187 3.217", "O 1.631 0.430 -0.906", "H 0.787 -2.574 -2.068", "H 0.586 -0.861 -3.790", "H -0.843 -2.812 -3.846", "H -2.934 0.344 -0.756", "H -1.725 1.380 -2.597", "H -3.454 -0.252 -3.050", "H -0.905 2.587 -0.124", "H -0.808 1.408 0.918", "H 2.345 -2.127 0.888", "H 1.712 -0.828 0.282", "H -0.095 -2.002 0.816", "H -1.217 -1.809 -0.225", "H 1.027 2.579 1.391", "H 1.560 3.423 2.580", "H 1.460 1.066 2.877", "H -1.409 -0.550 1.618", "H -0.570 0.272 2.626", "H 1.441 -0.444 2.513", "H 2.439 0.963 -0.878", "H 0.925 1.023 -0.554"], "saddle 3": ["Si -0.756 -2.009 -1.902", "Si -2.227 -0.034 -2.076", "O -1.433 1.614 0.235", "O -1.191 0.193 -0.632", "O 2.380 -1.281 0.880", "O 2.581 2.474 0.774", "O 0.362 1.846 2.254", "O -1.671 -1.192 1.689", "O 0.639 -0.614 2.669", "O 1.524 0.586 -0.916", "H 0.124 -1.924 -3.104", "H -1.703 -3.141 -2.130", "H 0.109 -2.396 -0.755", "H -1.921 1.310 -2.663", "H -2.645 -0.718 -3.393", "H -3.553 -0.052 -1.391", "H -1.172 2.250 -0.454", "H -1.565 -0.757 0.805", "H 2.196 -2.169 0.536", "H 2.133 -0.663 0.145", "H 2.571 3.363 0.387", "H 2.253 1.876 0.061", "H -0.307 1.792 1.518", "H 1.186 2.167 1.808", "H 0.575 0.434 2.551", "H -1.853 -2.126 1.506", "H -0.266 -0.947 2.328", "H 1.339 -0.927 1.989", "H 0.539 0.494 -0.865", "H 1.750 0.551 -1.858"], "saddle 4": ["Si -0.432 -2.031 -2.318", "Si -1.743 -0.087 -2.433", "O -0.865 1.765 -0.026", "O -0.478 0.452 -0.528", "O 3.104 -0.866 0.829", "O -2.900 0.879 1.626", "O 0.920 2.294 1.926", "O -0.805 -0.982 1.560", "O 1.377 -0.142 2.572", "O 2.069 0.707 -1.062", "H 0.402 -2.183 -1.097", "H 0.484 -2.084 -3.493", "H -1.315 -3.230 -2.407", "H -1.100 1.172 -2.885", "H -2.546 -0.447 -3.677", "H -2.836 0.075 -1.443", "H -1.686 1.567 0.492", "H -0.668 -0.481 0.666", "H 2.802 -0.299 0.061", "H 4.008 -0.577 1.031", "H -2.350 0.076 1.752", "H -3.684 0.571 1.146", "H 0.279 2.164 1.173", "H 1.697 2.724 1.536", "H 1.249 0.861 2.366", "H -0.870 -1.925 1.345", "H 0.501 -0.577 2.236", "H 2.115 -0.460 1.925", "H 1.075 0.619 -0.887", "H 2.196 0.447 -1.986"], "intermediate 2": ["Si -0.996 -2.094 -2.245", "Si -2.131 -0.031 -2.242", "O -1.420 1.583 0.173", "O -1.066 0.293 -0.402", "O 2.552 -1.140 1.017", "O 2.501 2.552 0.688", "O 0.350 1.946 2.269", "O -1.420 -1.308 1.646", "O 0.738 -0.515 2.744", "O 1.521 0.517 -0.850", "H -0.174 -2.193 -3.486", "H -1.994 -3.201 -2.307", "H -0.093 -2.380 -1.097", "H -1.418 1.198 -2.685", "H -2.883 -0.321 -3.553", "H -3.322 0.176 -1.371", "H -2.360 1.472 0.407", "H -1.324 -0.744 0.811", "H 2.491 -2.068 0.742", "H 2.233 -0.609 0.239", "H 2.436 3.410 0.242", "H 2.203 1.887 0.020", "H -0.348 1.868 1.575", "H 1.147 2.260 1.770", "H 0.621 0.513 2.602", "H -1.397 -2.230 1.348", "H -0.132 -0.919 2.359", "H 1.482 -0.803 2.101", "H 0.524 0.448 -0.715", "H 1.677 0.431 -1.802"], "saddle 5": ["Si -0.770 -2.003 -1.913", "Si -2.123 0.049 -2.144", "O -1.401 1.629 0.231", "O -1.182 0.196 -0.627", "O 2.445 -1.234 0.800", "O 2.565 2.550 0.721", "O 0.395 1.846 2.240", "O -1.588 -1.246 1.684", "O 0.727 -0.610 2.625", "O 1.515 0.639 -0.946", "H 0.045 -2.018 -3.163", "H -1.780 -3.096 -2.030", "H 0.140 -2.376 -0.796", "H -1.609 1.293 -2.792", "H -2.594 -0.667 -3.427", "H -3.469 0.246 -1.525", "H -2.285 1.446 0.594", "H -1.514 -0.806 0.801", "H 2.269 -2.121 0.450", "H 2.174 -0.613 0.077", "H 2.513 3.440 0.340", "H 2.237 1.944 0.015", "H -0.291 1.787 1.519", "H 1.200 2.193 1.780", "H 0.639 0.437 2.516", "H -1.749 -2.185 1.504", "H -0.175 -0.963 2.300", "H 1.419 -0.905 1.930", "H 0.534 0.528 -0.867", "H 1.713 0.621 -1.894"]}, "run_times": ["search by a learned potential (OrbMol-v2) plus a model of solvation (30 atoms): 894 s on 32 vCPUs (AMD EPYC).", "convergence of saddles, with the descents to their ends, by B3LYP-D4 in C-PCM water, in PySCF, 5 runs (30 atoms): 536 to 1,059 s each on 8 vCPUs (AMD EPYC, Intel Xeon).", "relaxation of the lowest candidates by B3LYP-D4 in C-PCM water, in PySCF, 6 runs (22 to 30 atoms): 52 to 601 s each on 8 vCPUs (AMD EPYC).", "vibrations by B3LYP-D4 in C-PCM water, in PySCF, 10 runs (22 to 30 atoms): 332 to 1,419 s each on 16 vCPUs (AMD EPYC).", "def2-TZVPD single points in PySCF, in four functionals in SMD water, and in ωB97M-V also in C-PCM and a vacuum, 14 runs (3 to 30 atoms): 18 to 1,380 s each on 4 vCPUs (AMD EPYC, Intel Xeon).", "search by a learned potential (OrbMol-v2) plus a model of solvation, 4 runs (3 to 9 atoms): 10 to 188 s each on 4 vCPUs (AMD EPYC, Intel Xeon).", "relaxation of the lowest candidates by B3LYP-D4 in C-PCM water, in PySCF, 4 runs (3 to 9 atoms): 16 to 113 s each on 4 vCPUs (AMD EPYC).", "vibrations by B3LYP-D4 in C-PCM water, in PySCF, 4 runs (3 to 9 atoms): 7 to 81 s each on 4 vCPUs (AMD EPYC).", "search by a learned potential (OrbMol-v2) plus a model of solvation (22 atoms): 848 s on 16 vCPUs (AMD EPYC)."]}